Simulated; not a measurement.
{"formula": "InNbO4", "space_group": "Cmmm", "property": "large polarons", "method": {"name": "r²SCAN, by Fröhlich's model and Feynman's solution of it, from the band masses, the Born charges and the vibrations at Γ", "program": "dft", "known_error": "In our tests on six simple semiconductors and halides, the electrons' coupling lay within 20% of the value that follows from measurements in five (listed by Devreese, arXiv:cond-mat/0004497) and was half of it in CuCl (whose measured phonon we took from memory), and holes, edges of d or f bands and compounds of Pb, Bi or Po weren't tested."}, "notes": ["The remaining notes are on the crystal's structure and ground state.", "The gap in r²SCAN is typically 20 to 30% too narrow, by our tests."], "caution": "Some of these results are doubtful; see the notes after them.", "values": {"electron_frohlich_coupling": null, "electron_polaron_binding_meV": null, "electron_polaron_mass_m_e": null, "hole_frohlich_coupling": null, "hole_polaron_binding_meV": null, "hole_polaron_mass_m_e": null, "mean_longitudinal_polar_phonon_meV": null}, "structure": {"cell": {"a": 6.753, "b": 6.974, "c": 3.148}, "sites": [["In", "2a", 0, 0, 0], ["Nb", "2c", 0.5, 0, 0.5], ["O", "4h", 0.2106, 0, 0.5], ["O", "4i", 0, 0.3182, 0]], "relaxed_in": "r²SCAN", "starting_structure": "a calculated one from the Alexandria database"}, "ground_state": {"method": "r²SCAN", "program": "dft", "energy_above_hull_meV_per_atom": 55, "magnetic_order": "none"}, "notes_on_the_results": {"notes": ["A vibration at Γ is imaginary, at 115i cm⁻¹, so the crystal would distort. That vibration's kinetic energy is 65% Nb, 21% O and 15% In. The model can't be solved with that vibration. ε∞, which doesn't depend on the vibrations, is 5.01.", "The remaining notes are on the crystal's structure and ground state.", "The crystal lies 55 meV per atom above another structure of this formula, a measured one (COD 1524100) in space group P2/c."]}, "run_times": {"this_property": ["r²SCAN DFPT Γ-point phonons, permittivity and Born charges with their ground state (6 atoms, 192 k-points, further k-points of its own for the field's response): 15 s on 16 vCPUs (AMD EPYC).", "r²SCAN single point with band energies (6 atoms, 128 k-points, bands at 56 k-points): 6 s on 4 vCPUs (AMD EPYC).", "Together these used 4.4 vCPU-minutes."]}}